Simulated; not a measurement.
{"formula": "YAgTe2", "space_group": "P2_1/c", "property": "relaxed structure and formation energy", "method": {"name": "r²SCAN+rVV10", "program": "dft"}, "notes": ["A learned potential took the relaxation's first steps, and DFT finished it. No distortion of lower symmetry was looked for, except any that an order of spins or orbitals brings, so the crystal may be unstable against one.", "The values with spin–orbit coupling rest on a further run, with no atom moved. All the others leave it out.", "The hull is built from a list of measured and predicted phases of these elements, in the same method. Most of those were relaxed by a learned potential and then loosely by DFT, which in a few left the potential's cell as it was.", "In our tests the cohesive energies of 22 transition metals missed by 0.4 eV per atom on average, and a compound carries its elements' errors in proportion.", "A label such as Te1 counts that element's sites, in the structure's order.", "The formation energy is relative to fcc Ag, hcp Y (ferromagnetic in r²SCAN+rVV10, unlike the real metal; the moments lower that metal by about 40 meV per Y atom) and trigonal Te.", "r²SCAN+rVV10 puts Cu's and Ag's filled d levels too high, so such a compound's gap is typically 0.6 to 1.1 eV too narrow, and can close.", "With spin–orbit coupling a gap in r²SCAN+rVV10 is usually too narrow, so it needn't be nearer the real one than the gap without."], "values": {"formation_energy_eV_per_atom": -1.028, "energy_above_hull_meV_per_atom": 56, "cohesive_energy_eV_per_atom": 4.16, "band_gap_eV": 0.71, "gap_is_direct": true, "least_direct_gap_eV": 0.71, "density_g_per_cm3": 6.07, "volume_Å3_per_atom": 30.92, "magnetic_order": "none", "formation_energy_with_spin_orbit_eV_per_atom": -1.019, "band_gap_with_spin_orbit_eV": 0.55, "least_direct_gap_with_spin_orbit_eV": 0.55, "dimensions_of_bonding": 3, "is_polar": false, "nearest_neighbours_Å": {"Ag–Te": 2.73, "Y–Te": 3.02}, "neighbours": {"Ag": "4 Te at 2.73 to 2.96 Å, 1 Ag at 2.84 Å and 1 Y at 3.22 Å [AgTe₄, with angles of 92 to 121°]", "Y": "6 Te at 3.02 to 3.13 Å and 1 Ag at 3.22 Å [YTe₆ octahedron, angles 84 to 98°]", "Te1": "3 Ag (1 at 2.73, 1 at 2.84 and 1 at 2.96 Å) and 2 Y at 3.02 and 3.05 Å", "Te2": "1 Ag at 2.92 Å and 4 Y at 3.07 to 3.13 Å"}, "lowest_mixture_of_other_formulas": [{"formula": "Y2Te3", "space_group": "Fddd", "share_of_atoms": 0.625, "formation_energy_eV_per_atom": -1.685, "structure_is_from": "the Materials Project"}, {"formula": "Ag2Te", "space_group": "P2_1/c", "share_of_atoms": 0.375, "formation_energy_eV_per_atom": -0.081, "structure_is_from": "the Materials Project"}], "energy_above_that_mixture_meV_per_atom": 56}, "measured": ["Measured on AgYTe2 (trigonal, CuScS2 type, P3m1): density 6.6 g/cm³ (X-ray)."], "structure": {"cell": {"a": 9.191, "b": 6.198, "c": 8.689, "beta": 91.95}, "sites": [["Ag", "4e", 0.0939, 0.0438, 0.3773], ["Y", "4e", 0.3764, 0.7369, 0.3682], ["Te", "4e", 0.1482, 0.7016, 0.6091], ["Te", "4e", 0.3825, 0.2412, 0.3722]], "relaxed_in": "r²SCAN+rVV10", "before_relaxation": {"source": "a calculated one from the Open Quantum Materials Database", "space_group": "P2_1/c", "cell": {"a": 9.285, "b": 6.239, "c": 8.764, "beta": 91.35}, "sites": [["Ag", "4e", 0.0982, 0.0487, 0.3789], ["Y", "4e", 0.376, 0.7377, 0.3696], ["Te", "4e", 0.1497, 0.7075, 0.613], ["Te", "4e", 0.3855, 0.2417, 0.3733]]}}, "notes_on_the_results": {"notes": ["Through its 4 Te, Ag shares a face with 1 Y, an edge with 1 Ag, and corners with 4 Ag (Ag–Te–Ag 96 to 156°) and 7 Y. Through its 6 Te, Y shares a face with 1 Ag, edges with 6 Y, and corners with 7 Ag and 2 Y (Y–Te–Y 178°).", "Another structure of this formula, one from the Materials Project in space group P-42_1m, lies 54 meV per atom below the crystal. That structure has a formation energy of −1.082 eV per atom and 29.3 Å³ per atom, and is listed with 8 atoms in its primitive cell. On its own mesh of k-points, that structure's gap is 1.1 eV in r²SCAN+rVV10. The Materials Project or the COD lists a sample in that space group.", "No moments survive from a start with parallel spins.", "The band gap is direct, at Γ."], "on_the_method": {"known_error": "On compounds with a large volume per atom in our tests, it missed measured formation enthalpies by 0.06 eV per atom and volumes by 1.7% on average. Its competing phases and elements may have used any of our builds. Put on one zero, their energies agreed within 0.13 meV per atom in nine of ten, but about one magnetic run in fifty ended in another state."}}, "run_times": {"relaxation_and_ground_state": ["The learned potential PET-MAD, first guess at the structure, which DFT may not use (16 atoms): 10 s on 4 vCPUs (Intel Xeon).", "r²SCAN+rVV10 single point, 3 runs (16 atoms): from 7 s (24 k-points, spin-polarised) to 13 s (96 k-points) on 16 vCPUs (AMD EPYC), summing to 28 s.", "r²SCAN+rVV10 single point (16 atoms, 24 k-points): 30 s on 4 vCPUs (Intel Xeon).", "r²SCAN+rVV10 relaxation (16 atoms, 48 k-points, 5 steps): 18 s on 16 vCPUs (AMD EPYC).", "r²SCAN+rVV10 single point with band energies, 2 runs (16 atoms, 48 k-points): 6 s (bands at 6 k-points) and 17 s (bands at 94 k-points) on 16 vCPUs (AMD EPYC).", "r²SCAN+rVV10+SOC single point with band energies, 2 runs (16 atoms, 24 k-points): 15 s (bands at 14 k-points) and 18 s (with a search for the band edges over many further k-points) on 16 vCPUs (AMD EPYC).", "Together these used 30 vCPU-minutes."]}}